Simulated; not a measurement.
{"formula": "Ti5Sn3As", "space_group": "P6_3/mcm", "property": "electric field gradients and quadrupole couplings", "method": {"name": "r²SCAN", "program": "dft", "known_error": "In our tests on 74 crystals, 83 quadrupole couplings of various elements lay typically 10% from the measured ones, and within 25% four times in five, though small ones can be far off."}, "notes": ["The gradients are for atoms at rest. Vzz is the tensor's principal value of largest size. A coupling is the size of eQVzz/h, for the isotope's tabulated quadrupole moment Q (Stone, IAEA, INDC(NDS)-0833, 2021). A site's number counts its element's sites in the structure's order.", "Spin–orbit coupling is left out, which can move the gradients at and beside Sn. In our tests it moved some heavy elements' by next to nothing, and Bi's in Bi₂Se₃ by over half."], "caution": "Some of these results are doubtful; see the notes after them.", "values": {"sites": {"Ti1": {"Vzz_1e21_V_per_m2": -3.0, "asymmetry": 0.0, "isotope": "49Ti", "quadrupole_coupling_size_MHz": 17.9, "highest_NQR_line_MHz": 3.84}, "Ti2": {"Vzz_1e21_V_per_m2": -1.2, "asymmetry": 0.79, "isotope": "49Ti", "quadrupole_coupling_size_MHz": 7.17, "highest_NQR_line_MHz": 1.43}, "Sn": {"Vzz_1e21_V_per_m2": -11.6, "asymmetry": 0.91}, "As": {"Vzz_1e21_V_per_m2": 13.3, "asymmetry": 0.0, "Vzz_axis": "along c (towards a neighbouring As)", "isotope": "75As", "quadrupole_coupling_size_MHz": 100, "highest_NQR_line_MHz": 50.2}}}, "structure": {"cell": {"a": 8.219, "c": 5.59}, "sites": [["Ti", "4d", "1/3", "2/3", 0], ["Ti", "6g", 0.2605, 0, 0.25], ["Sn", "6g", 0.6027, 0, 0.25], ["As", "2b", 0, 0, 0]], "relaxed_in": "r²SCAN", "starting_structure": "a guess, made by putting other elements into another crystal's structure, and relaxing or resizing it with learned potentials"}, "ground_state": {"method": "r²SCAN", "program": "dft", "energy_above_hull_meV_per_atom": 0, "magnetic_order": "none"}, "notes_on_the_results": {"notes": ["By Löwdin's projections, As's p orbital along the axis of Vzz holds 1.11 electrons, and the two across it 1.32 each on average. These counts move charge from anions to cations, so they compare only between sites with like neighbours, and to about 0.03 electron. In our tests such counts followed large changes of a gradient, but not always those of about 10%.", "At Ti1, Ti2 and Sn, a coarser mesh of k-points may change the gradient by up to a quarter, or by 0.04 × 10²¹ V/m² where it is small.", "Where the asymmetry is near 1, Vzz's sign and axis say little."]}, "run_times": {"this_property": ["r²SCAN single point with electric field gradients (18 atoms, 768 k-points): 17 s on 16 vCPUs (Intel Xeon).", "r²SCAN single point with electric field gradients (18 atoms, 324 k-points): 36 s on 4 vCPUs (Intel Xeon).", "r²SCAN single point (18 atoms, 324 k-points): 59 s on 4 vCPUs (Intel Xeon).", "Together these used 11 vCPU-minutes."]}}